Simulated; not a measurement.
{"formula": "TbCu4Al8", "space_group": "I4/mmm", "property": "optical response and colour of a metal", "method": {"name": "r²SCAN", "program": "our DFT code", "known_error": "In our tests on 21 metals, its reflectance near 633 nm missed the measured one by 4 percentage points in the median, but by 19 to 28 in copper, TiN and AuAl₂, and in an earlier test by 38 in VN."}, "notes": ["The spectrum is that of independent particles, without local fields or spin–orbit coupling. The free electrons' damping isn't calculated, but taken as 0.1 eV. The transitions between bands are smeared by 0.1 eV, and their lifetimes, which would smooth peaks and dips, are left out.", "A reflectance is a flat surface's at normal incidence, and the colour is that of its mirror reflection in daylight. They and ε are means over polarisations. The film is free-standing and has that mean ε, and the sunlight is AM1.5G. The sphere is far smaller than the wavelength, and a value for a range is a mean over photon energy. The dip is the lowest clear local minimum from 390 to 750 nm, and its place is only rough.", "r²SCAN puts the filled d bands of Cu too high, so any transitions from them begin too low, in a true metal by some tenths of an eV. The 4f electrons of Tb are held in the core, so every transition from or to them is missing.", "The lowest plasmon is taken as the first energy at which ε₁ rises through zero with an ε₂ under 2, or under 5 if that zero is sharp. The strongest peak of energy loss can lie far higher. Over 8 eV ε₁ often grazes zero, so the plasmon can be many eV wide, and another zero could have counted. Its energy hasn't been tested against measurement.", "The remaining notes are on the crystal's structure and ground state.", "Tb is calculated as trivalent, with its 4f electrons held in the core, so their moment and levels are left out. Its PAW file is pslibrary's, regenerated with an added f projector that was set by agreement with VASP."], "structure": {"cell": {"a": 8.741, "c": 5.095}, "sites": [["Tb", "2a", 0, 0, 0], ["Cu", "8f", 0.25, 0.25, 0.25], ["Al", "8i", 0.3483, 0, 0], ["Al", "8j", 0.2806, 0.5, 0]], "relaxed_in": "r²SCAN", "starting_structure": "a calculated one from the Materials Project"}, "values": {"unscreened_plasma_energy_of_free_electrons_eV": 4.5, "least_unscreened_plasma_energy_over_polarisations_eV": 4.42, "polarisation_of_plasmon_and_onset": "none, as they are those of the mean ε", "lowest_plasmon_eV": 16.3, "interband_onset_eV": null, "reflectance_percent": {"450 nm": 66, "550 nm": 64, "633 nm": 63, "650 nm": 63}, "permittivity_at_633_nm": {"ε1": -3.0, "ε2": 33}, "dip_in_reflectance": {"wavelength_nm": 660, "reflectance_percent": 63}, "interband_ε2": {"0.5 eV": 78, "0.75 eV": 76, "1 eV": 51, "1.25 eV": 49, "1.5 eV": 39, "2 eV": 33, "3 eV": 22, "5 eV": 6.5}, "plasmonic_quality_−ε1/ε2_at_633_nm": 0.09, "colour_CIELAB": {"L*": 84, "a*": 0, "b*": -2, "C*": 2}, "sunlight_absorbed_by_an_opaque_piece_percent": 33, "daylight_through_a_10_nm_film_percent": 13, "width_of_hyperbolic_range_eV": 0.0, "absorption_of_a_small_sphere_in_water_um2_per_um3": {"400 to 700 nm": 9.0, "700 to 1350 nm": 3.4}, "mean_interband_ε2_from_800_to_2500_nm": 58}, "ground_state": {"method": "r²SCAN", "program": "our DFT code", "energy_above_hull_meV_per_atom": 0, "magnetic_order_without_4f_moments": "none"}, "notes_on_the_results": {"notes": ["The free electrons' plasma energy is 4.50 eV (4.4 across c and 4.6 along c). With the transitions between bands, the lowest plasmon lies at 16.30 eV, where the mean ε₁ rises through zero and ε₂, with the free electrons' part, is 0.37.", "The mean ε₂ of the transitions between bands is already over 1 at 0.3 eV, the lowest energy that is looked at, so no onset is given. A clear window, in which it stays under 1 just above the plasmon, is looked for only where the plasmon lies under 5 eV.", "At 633 nm, depending on the polarisation, it reflects 61% across c and 66% along c, a contrast of 5 points.", "The absorption of a small sphere of it in water has no strong, clear peak between 0.5 and 5 eV, but rises to 69 μm² per μm³ by 5 eV. The sphere's plasmon needs ε₁ near −3.5 and a small ε₂.", "From 0.55 eV to 0.65 eV, ε₁ is negative for one polarisation and positive for another. But to count as hyperbolic it has to be larger in size than ε₂ in both, and no such range is 0.05 eV wide. Within that stretch it comes nearest at 0.60 eV, where ε is −16 + 84i across c and 5.6 + 101i along c."]}, "run_times": {"this_property": ["Our DFT code, r²SCAN single point with independent-particle optics (13 atoms, 320 k-points, 65 empty bands): 31 min on 4 vCPUs (AMD EPYC)."]}}